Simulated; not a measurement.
{"formula": "Ba3PdTe2O9", "space_group": "P-3m1", "property": "plasma frequency and Fermi velocity", "method": {"name": "r²SCAN", "program": "The DFT code and BoltzTraP2 26.3.1", "known_error": "In our tests on 28 metals, its plasma frequencies missed the measured ones by 13% in the median and were mostly too high, most of all in the magnets Fe and FeSn, at 1.7 and 2.6 times the measured."}, "notes": ["BoltzTraP2 interpolated the bands from 362 irreducible k-points. The sums over the Fermi surface are at 300 K, without spin–orbit coupling. The plasma frequency is Drude's, unscreened. All electrons are taken to have one mean free path λ, which isn't calculated. Correlations that make electrons heavier are left out.", "These are the figures of the magnetic order that is given, and can change much with that order.", "The remaining notes are on the crystal's structure and ground state.", "Without a U, r²SCAN can turn an insulating oxide or halide with moments into a metal.", "r²SCAN can give a metal moments that are too large, or that the real one lacks, and can choose the wrong order."], "caution": "Some of these results are doubtful; see the notes after them.", "values": {"plasma_frequency_eV": 0.7, "rms_fermi_velocity_1e5_m_per_s": 2.88, "resistivity_times_mean_free_path_1e-16_ohm_m2": 311, "lowest_plasma_frequency_eV": 0.66, "highest_plasma_frequency_eV": 0.77, "resistivity_times_mean_free_path_along_best_axis_1e-16_ohm_m2": 262, "resistivity_times_mean_free_path_along_worst_axis_1e-16_ohm_m2": 343}, "structure": {"cell": {"a": 5.93, "c": 7.288}, "sites": [["Ba", "1a", 0, 0, 0], ["Ba", "2d", "1/3", "2/3", 0.3394], ["Pd", "1b", 0, 0, 0.5], ["Te", "2d", "1/3", "2/3", 0.8271], ["O", "3e", 0.5, 0, 0], ["O", "6i", 0.1752, 0.8248, 0.6796]], "relaxed_in": "r²SCAN", "starting_structure": "a calculated one from the Alexandria database"}, "ground_state": {"method": "r²SCAN", "program": "dft", "energy_above_hull_meV_per_atom": 94, "magnetic_order": "antiferromagnetic"}, "notes_on_the_results": {"notes": ["The plasma frequency is 0.66 eV in the ab plane and 0.77 along c, with a root mean square of 0.70. On their own k-mesh, these sums have 0.034 states per eV and atom at the Fermi level.", "The resistivity times λ is 343 × 10⁻¹⁶ Ω m² in the ab plane and 262 along c, with a harmonic mean of 311.", "In this method it has few carriers, whose number rests on a slight overlap of the bands, so these figures are only rough."]}, "run_times": {"this_property": ["r²SCAN single point with band energies, 7 runs (30 atoms, 144 k-points, spin-polarised): from 46 s (bands at 68 k-points) to 3.4 min (bands at 362 k-points) on 16 vCPUs, summing to 17 min.", "BoltzTraP2, band interpolation and Boltzmann transport, 4 runs (30 atoms, 6 bands): from 2 s (31 irreducible k-points) to 3 s (362 irreducible k-points) on 4 vCPUs (Intel Xeon), summing to 9 s.", "Together these used 4.5 vCPU-hours."]}}